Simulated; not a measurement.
{"formula": "Sr2RhAuAl4", "space_group": "Amm2", "property": "optical response and colour of a metal", "method": {"name": "r²SCAN", "program": "dft", "known_error": "In our tests on 21 metals, its reflectance near 633 nm missed the measured one by 4 percentage points in the median, but by 19 to 28 in copper, TiN and AuAl₂, and in an earlier test by 38 in VN."}, "notes": ["The spectrum is that of independent particles, without local fields or spin–orbit coupling. The free electrons' damping isn't calculated, but taken as 0.1 eV. The transitions between bands are smeared by 0.1 eV, and their lifetimes, which would smooth peaks and dips, are left out.", "A reflectance is a flat surface's at normal incidence, and the colour is that of its mirror reflection in daylight. They and ε are means over polarisations. The film is free-standing and has that mean ε, and the sunlight is AM1.5G. The sphere is far smaller than the wavelength, and a value for a range is a mean over photon energy. The dip is the lowest clear local minimum from 390 to 750 nm, and its place is only rough.", "The lowest plasmon is taken as the first energy at which ε₁ rises through zero with an ε₂ under 2, or under 5 if that zero is sharp. The strongest peak of energy loss can lie far higher. Over 8 eV ε₁ often grazes zero, so the plasmon can be many eV wide, and another zero could have counted. Its energy hasn't been tested against measurement."], "structure": {"cell": {"a": 7.442, "b": 4.234, "c": 11.505}, "sites": [["Sr", "2a", 0, 0, 0], ["Sr", "2b", 0.5, 0, 0.0946], ["Rh", "2a", 0, 0, 0.2652], ["Au", "2b", 0.5, 0, 0.8206], ["Al", "4c", 0.1801, 0, 0.7269], ["Al", "4c", 0.3015, 0, 0.3654]], "relaxed_in": "r²SCAN", "starting_structure": "a calculated one from the Open Quantum Materials Database"}, "values": {"unscreened_plasma_energy_of_free_electrons_eV": 3.85, "least_unscreened_plasma_energy_over_polarisations_eV": 3.17, "polarisation_of_plasmon_and_onset": "along b", "lowest_plasmon_eV": 12.7, "interband_onset_eV": null, "reflectance_percent": {"450 nm": 41, "550 nm": 43, "633 nm": 57, "650 nm": 58}, "permittivity_at_633_nm": {"ε1": -5.2, "ε2": 10}, "dip_in_reflectance": {"wavelength_nm": 510, "reflectance_percent": 38}, "interband_ε2": {"0.5 eV": 70, "0.75 eV": 48, "1 eV": 25, "1.25 eV": 21, "1.5 eV": 15, "2 eV": 9.3, "3 eV": 10, "5 eV": 4.7}, "plasmonic_quality_−ε1/ε2_at_633_nm": 0.51, "colour_CIELAB": {"L*": 73, "a*": 11, "b*": 5, "C*": 12}, "sunlight_absorbed_by_an_opaque_piece_percent": 42, "daylight_through_a_10_nm_film_percent": 45, "width_of_hyperbolic_range_eV": 0.0, "absorption_of_a_small_sphere_in_water_um2_per_um3": {"400 to 700 nm": 25, "700 to 1350 nm": 6.8}, "mean_interband_ε2_from_800_to_2500_nm": 32}, "ground_state": {"method": "r²SCAN", "program": "dft", "energy_above_hull_meV_per_atom": 30, "magnetic_order": "none"}, "notes_on_the_results": {"notes": ["The free electrons' plasma energy is 3.85 eV (3.8 along a, 4.5 along b and 3.2 along c). The plasmon is given for light polarised along b, where the crystal conducts best. That polarisation's ε₁ first rises through zero at 2.37 eV, but with an ε₂ of 7.2 that is too damped to count as a plasmon. The lowest zero that is sharp, or has little loss, is the plasmon at 12.70 eV.", "Up to 8 eV, the mean ε₂ of the transitions between bands has a local peak of 10 at 2.9 eV. For light polarised along b, the ε₂ of the transitions between bands is already over 1 at 0.3 eV, the lowest energy that is looked at, so no onset is given. A clear window, in which it stays under 1 just above the plasmon, is looked for only where the plasmon lies under 5 eV.", "At 633 nm, by axis, ε is −5.3 + 11i along a, −7.4 + 7.2i along b and −2.8 + 12i along c. Depending on the polarisation, it reflects 56% along a, 65% along b and 51% along c, a contrast of 14 points.", "Between 0.5 and 5 eV, a small sphere of it in water absorbs with its most prominent peak at 2.23 eV, where its cross-section for each volume is 29 μm² per μm³ and ε is −1.9 + 6.7i for the polarisation that absorbs most. By 5 eV that cross-section has risen further, to 91. The sphere's plasmon needs ε₁ near −3.5 and a small ε₂.", "From 4.09 eV to 6.66 eV, ε₁ is negative for one polarisation and positive for another, and that is the widest of several such stretches. But to count as hyperbolic it has to be larger in size than ε₂ in both, and no such range is 0.05 eV wide. Within that stretch it comes nearest at 4.52 eV, where ε is −3.6 + 4.6i along a, −0.37 + 7.1i along b and 1.5 + 5.0i along c."]}, "run_times": {"this_property": ["r²SCAN single point with independent-particle optics (8 atoms, 320 k-points, 80-point k-mesh for the optics, 103 bands, k·p interpolation between the k-points): 78 s on 4 vCPUs (AMD EPYC)."]}}